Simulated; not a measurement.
{"formula": "CdBi2", "space_group": "Pnnm", "property": "electric field gradients and quadrupole couplings", "method": {"name": "r²SCAN+rVV10", "program": "dft", "known_error": "In our tests on 74 crystals, 83 quadrupole couplings of various elements lay typically 10% from the measured ones, and within 25% four times in five, though small ones can be far off."}, "notes": ["The gradients are for atoms at rest. Vzz is the tensor's principal value of largest size. A coupling is the size of eQVzz/h, for the isotope's tabulated quadrupole moment Q (Stone, IAEA, INDC(NDS)-0833, 2021, and for Bi arXiv:2503.19488). The gradients are calculated with harder PAW data than usual, which can change the gradients at elements other than Bi by about a tenth.", "Spin–orbit coupling is left out, which can move the gradients at and beside Bi. In our tests it moved some heavy elements' by next to nothing, and Bi's in Bi₂Se₃ by over half."], "caution": "Some of these results are doubtful; see the notes after them.", "structure": {"cell": {"a": 7.193, "b": 7.53, "c": 3.378}, "sites": [["Cd", "2a", 0, 0, 0], ["Bi", "4g", 0.1555, 0.3642, 0]], "relaxed_in": "r²SCAN+rVV10", "starting_structure": "a calculated one from the Open Quantum Materials Database"}, "values": {"sites": {"Cd": {"Vzz_1e21_V_per_m2": -7.61, "asymmetry": 0.88}, "Bi": {"Vzz_1e21_V_per_m2": -33.5, "asymmetry": 0.52, "Vzz_axis": "at 13° to its shortest bond (to Cd)", "isotope": "209Bi", "quadrupole_coupling_size_MHz": 342, "highest_NQR_line_MHz": 55.8}}}, "ground_state": {"method": "r²SCAN+rVV10", "program": "dft", "energy_above_hull_meV_per_atom": 77, "magnetic_order": "none"}, "notes_on_the_results": {"notes": ["By Löwdin's projections, Bi's p orbital along the axis of Vzz holds 1.38 electrons, and the two across it 1.06 each on average. These counts move charge from anions to cations, so they compare only between sites with like neighbours, and to about 0.03 electron. In our tests such counts followed large changes of a gradient, but not always those of about 10%.", "At Cd, a coarser mesh of k-points may change the gradient by up to a quarter, or by 0.04 × 10²¹ V/m² where it is small.", "Where the asymmetry is near 1, Vzz's sign and axis say little.", "The remaining notes are on the crystal's structure and ground state.", "Another structure of this formula, one built by analogy with a form of CdAs₂, in space group I4_122, lies 10 meV per atom below the crystal."]}, "run_times": {"this_property": ["r²SCAN+rVV10 single point with electric field gradients, 2 runs (6 atoms, 800 eV cutoff): 27 s (1,008 k-points) and 49 s (2,176 k-points) on 16 vCPUs (AMD EPYC).", "r²SCAN+rVV10 single point (6 atoms, 500 k-points): 19 s on 4 vCPUs (AMD EPYC).", "Together these used 22 vCPU-minutes."]}}